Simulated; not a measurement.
{"formula": "AgNi2GaF8", "space_group": "Cmmm", "property": "dielectric response", "method": {"name": "r²SCAN+U (U = 2.4 eV on Ni) finite displacements for the vibrations and the Born charges, by forces and Berry phases, and HSE06 perturbation theory for the electronic permittivity, at 0 K, in its magnetic order", "program": "dft", "known_error": "In our tests of this method on magnetic insulators in which HSE06 gave a value, most of them with a U, the electronic permittivity was typically 5% from the measured one (12 crystals, whose mean errors reached 10%), and the static one typically 7% (15, many measured at room temperature, whose mean errors reached 21%)."}, "notes": ["Perturbation theory here doesn't take r²SCAN with spin, so the electronic permittivity is HSE06's, on the same structure.", "The indices and the reflectance, at normal incidence, hold well below the gap and above the vibrations, and the polarisability is by Clausius and Mossotti's relation. A single permittivity is a mean over directions, and the single index and the reflectance follow from the mean electronic permittivity. The principal indices are listed lowest first, and the birefringence is their spread.", "Tensors have x along a and y in the plane of a and b, and a Born tensor is that of the atom at its site's listed position, with a row for each direction of the field. An element's sites are numbered in the structure's order.", "The listed frequencies are harmonic, at Γ and transverse, with each degenerate set given once. Stability away from Γ wasn't calculated.", "The remaining notes are on the crystal's structure and ground state.", "In our tests on five chlorides and bromides, the gap in r²SCAN with a U was up to 1.5 eV too narrow. We have tested no fluoride, whose gap may be several eV too narrow.", "r²SCAN+U can choose the wrong magnetic order, or give one to a crystal that really has none."], "caution": "Some of these results are doubtful; see the notes after them.", "structure": {"cell": {"a": 6.656, "b": 6.807, "c": 6.489}, "sites": [["Ag", "2a", 0, 0, 0], ["Ni", "4l", 0, 0.5, 0.2528], ["Ga", "2d", 0, 0, 0.5], ["F", "4i", 0, 0.3286, 0], ["F", "4j", 0, 0.2915, 0.5], ["F", "8o", 0.2032, 0, 0.2999]], "relaxed_in": "r²SCAN+U (U = 2.4 eV on Ni)", "starting_structure": "a calculated one from the Alexandria database"}, "values": {"static_permittivity": 7.5, "electronic_permittivity": 2.43, "ionic_permittivity": 5.07, "refractive_index": 1.56, "principal_refractive_indices": [1.543, 1.549, 1.587], "birefringence": 0.043, "reflectance_below_the_gap": 0.048, "electronic_polarisability_Å3_per_formula_unit": 11.3, "static_permittivity_tensor": [[6.5, 0, 0], [0, 10.1, 0], [0, 0, 5.88]], "electronic_permittivity_tensor": [[2.38, 0, 0], [0, 2.4, 0], [0, 0, 2.52]], "born_charges_e": [{"site": "Ag", "mean": 1.32, "tensor": [[1.06, 0, 0], [0, 1.44, 0], [0, 0, 1.46]]}, {"site": "Ni", "mean": 2.23, "tensor": [[2.34, 0, 0], [0, 1.85, 0], [0, 0, 2.48]]}, {"site": "Ga", "mean": 3.24, "tensor": [[3.13, 0, 0], [0, 3.31, 0], [0, 0, 3.28]]}, {"site": "F1", "mean": -1.08, "tensor": [[-0.64, 0, 0], [0, -1.28, 0], [0, 0, -1.32]]}, {"site": "F2", "mean": -1.16, "tensor": [[-0.66, 0, 0], [0, -1.66, 0], [0, 0, -1.17]]}, {"site": "F3", "mean": -1.13, "tensor": [[-1.57, 0, 0.21], [0, -0.65, 0], [0.22, 0, -1.18]]}], "infrared_active_frequencies_cm-1": [39, 77, 103, 157, 183, 208, 237, 245, 291, 303, 341, 357, 361, 368, 399, 515, 535], "permittivity_that_each_adds": [0.51, 1.2, 0.01, 0.08, 0.96, 0.2, 0.08, 0.35, 0.04, 0.5, 0.27, 0.1, 0.18, 0.08, 0.24, 0.21, 0.06], "other_optical_frequencies_cm-1": [30, 122, 127, 155, 159, 187, 259, 264, 285, 289, 289, 320, 392, 420, 514, 563], "highest_polar_longitudinal_frequency_cm-1": 598}, "ground_state": {"method": "r²SCAN+U", "program": "dft", "energy_above_hull_meV_per_atom": 85, "magnetic_order": "antiferromagnetic"}, "notes_on_the_results": {"notes": ["Of the 5.07 that the ions add to the mean permittivity, 1.20 comes from the vibration at 77 cm⁻¹ (kinetic energy 47% F and 45% Ag), 0.96 from that at 183 cm⁻¹ (35% F, 26% Ga, 24% Ni and 15% Ag) and 0.51 from that at 39 cm⁻¹ (69% Ag and 18% F). The polar vibrations' mean frequency, weighted by what each adds and taken over inverse squares, is 93 cm⁻¹.", "The lowest optical vibration's kinetic energy is 100% F, and the highest one's 100% F.", "The lowest vibration at Γ, at 30 cm⁻¹, is too near zero to tell whether the crystal would distort.", "The structure's symmetry forbids piezoelectricity.", "For comparison, the crystal was relaxed again and calculated wholly in PBEsol, with a U of 6.2 eV on Ni. Its volume there is 0.4% larger. Its gap on the k-mesh is then 1.11 eV. That gives a mean electronic permittivity of 2.82 and a static one of 8.05, with the lowest vibration at 39 cm⁻¹. That relaxation, and any run in PBEsol with phonons or Berry phases, count in this record's times, but not in its values."]}, "run_times": {"this_property": ["r²SCAN+U finite-difference Γ-point phonons with their ground state (12 atoms, 96 k-points, spin-polarised): 5.3 min on 16 vCPUs (Intel Xeon).", "r²SCAN+U single point with Berry-phase polarisation, 3 runs (12 atoms, 180 k-points, spin-polarised): 34 to 60 s each on 4 vCPUs (Intel Xeon), summing to 2.3 min.", "r²SCAN+U single point with Berry-phase polarisation, 15 runs (12 atoms, 180 k-points, spin-polarised): 10 to 50 s each on 16 vCPUs, summing to 6.1 min.", "HSE06 single point (12 atoms, 32 k-points, spin-polarised): 19 s on 16 vCPUs (AMD EPYC).", "HSE06 DFPT permittivity and Born charges with their ground state (12 atoms, 32 k-points, further k-points of its own for the field's response, spin-polarised): 5.2 min on 16 vCPUs (Intel Xeon).", "PBEsol+U single point, 2 runs (12 atoms, spin-polarised): 23 s (256 k-points) and 28 s (72 k-points) on 4 vCPUs (Intel Xeon).", "PBEsol+U relaxation (12 atoms, 72 k-points, spin-polarised, 6 steps): 31 s on 4 vCPUs (Intel Xeon).", "PBEsol+U single point with band energies (12 atoms, 256 k-points, bands at 91 k-points, spin-polarised): 31 s on 16 vCPUs (Intel Xeon).", "PBEsol+U single point with band energies (12 atoms, 256 k-points, bands at 26 k-points, spin-polarised): 44 s on 4 vCPUs (Intel Xeon).", "PBEsol+U DFPT Γ-point phonons, permittivity and Born charges with their ground state (12 atoms, 150 k-points, further k-points of its own for the field's response, spin-polarised): 3.9 min on 16 vCPUs (Intel Xeon).", "Together these used 6.0 vCPU-hours."]}}